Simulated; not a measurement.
{"formula": "Cr0.5Ni0.5B", "space_group": "Cmcm", "property": "random alloy", "of": {"alloy": "Cr1-xNixB", "x": 0.5}, "method": {"name": "r²SCAN on a special quasirandom cell of 64 atoms, at 0 K and without the entropy of mixing", "program": "The DFT code, and icet 4.0 for the arrangement", "known_error": "We have no test on such alloys, and in our tests on eight alloys of two metals, the mixing energy missed the measured or fitted one by 17 meV per atom on average, and by 48 in Cu–Au."}, "notes": ["The cell's spins were started in the antiferromagnetic order that was found for CrB. No other start was tried, so a lower state may exist, and a real alloy's spins may be disordered. The mixing energy is taken from each end member's own lowest state, which for NiB has no moments.", "In our tests on metals, r²SCAN made strong magnets' moments 14% too large on average, and gave moments to many that have no magnetic order, which can also shift a mixing energy.", "The distances are means over each shared site's 7 nearest atoms.", "r²SCAN puts the magnetic metals Cr, Fe and Co too low in energy beside many of their compounds, so one that has been made can seem unstable, most of all where that element is among its competing phases. In our tests, the formation energies of CoSb, Co₂P, Zr₂Co, HfCo₂, FeGe, FeSi and Cr₃Si lay about 0.1 to 0.2 eV per atom above measured ones, but those of Pt's alloys with Cr or Fe (CrPt₃, FePt, FePt₃ and Fe₃Pt) lay about as far below."], "values": {"mixing_energy_meV_per_atom": 48.9, "interaction_parameter_eV_per_shared_site": 0.391, "formation_energy_eV_per_atom": -0.282, "net_spin_moment_μB_per_atom": null, "mean_sizes_of_spin_moments_in_atomic_spheres_μB": {"Ni": 0.09, "Cr": 0.91}, "density_g_per_cm3": 6.7, "volume_Å3_per_atom": 8.2, "volume_above_vegards_law_percent": 1.4, "mean_nearest_neighbour_distances_Å": {"Cr–B": 2.17, "Ni–B": 2.17}}, "structure": {"cell": {"a": 2.952, "b": 7.56, "c": 2.94}, "sites": [[{"Cr": 0.5, "Ni": 0.5}, "4c", 0, 0.143, 0.25], ["B", "4c", 0, 0.4325, 0.25]], "relaxed_in": "r²SCAN", "starting_structure": "one between the relaxed CrB and NiB, both begun in the structure of CrB, which is a measured one from the Crystallography Open Database"}, "ground_state": {"method": "r²SCAN", "program": "dft", "energy_above_hull_meV_per_atom": 66}, "notes_on_the_results": {"notes": ["Among measured and predicted phases the hull is of Ni4B3 (Pnma), CrB (I4_1/amd) and CrB2 (P6/mmm), and lies 17 meV per atom below the end members in this structure, from which the mixing energy is taken.", "The mixing energy takes the end members on the cell's own k-points, and would be 48.8 meV per atom with them on their usual meshes. In our tests on small cells of metals, the k-points left errors of up to 4 meV per atom in the mixing energy.", "Of its spins, 3 of the 15 on Cr ended reversed.", "The cell's net moment of 0.11 μB per atom doesn't count as a value, since it depends on how this one arrangement shares the atoms between the two directions of spin.", "The structure is the supercell's average, in CrB's symmetry, and the atoms lie up to 0.07 Å from its sites. A learned potential took the relaxation's first steps, and DFT finished it.", "The formation energy is relative to ferromagnetic fcc Ni, antiferromagnetic bcc Cr and α-rhombohedral B."]}, "run_times": {"this_property": ["r²SCAN single point, 16 runs: from 6 s (4 atoms, 270 k-points, spin-polarised) to 18 s (8 atoms, 640 k-points, spin-polarised, light settings) on 4 vCPUs (AMD EPYC), summing to 2.9 min.", "r²SCAN single point, 8 runs (8 atoms, spin-polarised): from 5 s (720 k-points, light settings) to 24 s (3,456 k-points) on 16 vCPUs, summing to 79 s.", "r²SCAN relaxation, 2 runs (4 atoms, 1,200 k-points): 9 s (6 steps) and 20 s (9 steps) on 4 vCPUs (AMD EPYC).", "r²SCAN relaxation, 6 runs: from 9 s (4 atoms, 6,912 k-points, 7 steps) to 35 s (8 atoms, 486 k-points, spin-polarised, 9 steps) on 16 vCPUs, summing to 2.0 min.", "r²SCAN single point with band energies (8 atoms, 3,456 k-points, bands at 873 k-points, spin-polarised): 27 s on 16 vCPUs (AMD EPYC).", "The learned potential PET-OMat, first guess at the structure, which DFT may not use (4 atoms): 13 s on 4 vCPUs (AMD EPYC).", "r²SCAN single point, 6 runs (4 atoms): from 8 s (270 k-points, spin-polarised) to 42 s (2,880 k-points) on 4 vCPUs (Intel Xeon), summing to 91 s.", "r²SCAN single point, 2 runs (spin-polarised): 42 s (8 atoms, 1,440 k-points) and 9.8 min (64 atoms, 180 k-points) on 16 vCPUs (Intel Xeon).", "r²SCAN relaxation, 3 runs (4 atoms): from 8 s (480 k-points, 3 steps) to 17 s (1,200 k-points, 7 steps) on 4 vCPUs (Intel Xeon), summing to 37 s.", "r²SCAN relaxation, 2 runs: 12 s (4 atoms, 6,600 k-points, 9 steps) and 16 min (64 atoms, 96 k-points, spin-polarised, 6 steps) on 16 vCPUs.", "r²SCAN single point with band energies (4 atoms, 1,440 k-points, bands at 1,002 k-points): 13 s on 4 vCPUs (Intel Xeon).", "The learned potential PET-OMat, relaxations of the shaken end members, with the choice of their supercell (64 atoms): 27 s on 4 vCPUs (AMD EPYC).", "icet and the learned potential PET-OMat, search for a special quasirandom structure, and its relaxation to start DFT from (64 atoms): 51 s on 4 vCPUs (AMD EPYC).", "Together these used 8.7 vCPU-hours.", "Its runs, timed or not, include those on its pure end members."]}}